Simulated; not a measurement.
{"formula": "La4Mn5Si4O22", "space_group": "C2/m", "property": "lattice thermal conductivity", "of": {"temperature_K": 300}, "method": {"name": "harmonic phonons by finite displacements in r²SCAN+U", "program": "Our DFT code for the forces and phonopy 4.13 for the interpolation, with our own scripts for the force constants and sums", "known_error": "In our tests of r²SCAN, 11 of 136 crystals with a measured structure had an imaginary mode, and in 7 crystals whose lowest mode was at 20i to 73i cm⁻¹, VASP's lay within 9 cm⁻¹ of it."}, "notes": ["Wavevectors q are in the reciprocal axes of the conventional cell.", "The remaining notes are on the crystal's structure and ground state.", "In our tests on oxides of divalent Mn or Ni, the gap in r²SCAN with a U was mostly too narrow, by up to 1.8 eV.", "r²SCAN+U can choose the wrong magnetic order, or give one to a crystal that really has none."], "caution": "Some of these results are doubtful; see the notes after them.", "structure": {"cell": {"a": 14.077, "b": 5.585, "c": 11.708, "beta": 114.3}, "sites": [["La", "4i", 0.2621, 0, 0.2392], ["La", "4i", 0.448, 0, 0.7521], ["Mn", "2a", 0, 0, 0], ["Mn", "4h", 0, 0.2478, 0.5], ["Mn", "4i", 0.2314, 0, 0.499], ["Si", "4i", 0.087, 0, 0.7626], ["Si", "4i", 0.3344, 0, 0.9502], ["O", "4i", 0.0027, 0, 0.82], ["O", "4i", 0.0824, 0, 0.4858], ["O", "4i", 0.2076, 0, 0.8651], ["O", "4i", 0.3637, 0, 0.0973], ["O", "4i", 0.4139, 0, 0.5121], ["O", "8j", 0.074, 0.2453, 0.6795], ["O", "8j", 0.1219, 0.2692, 0.0984], ["O", "8j", 0.2104, 0.2521, 0.3768]], "relaxed_in": "r²SCAN+U (U = 1.7 eV on Mn)", "starting_structure": "a calculated one from the Materials Project"}, "values": {"conductivity_W_per_m_K": null}, "ground_state": {"method": "r²SCAN+U", "program": "our DFT code", "energy_above_hull_meV_per_atom": 0, "magnetic_order": "antiferromagnetic"}, "notes_on_the_results": {"notes": ["No conductivity was calculated, since the Boltzmann equation needs every phonon to be real.", "There are imaginary modes at 2 of the 6 wavevectors that were calculated. The lowest calculated mode is 46i cm⁻¹ at the zone-boundary point q = (1, 0, 0). It has 63% of its kinetic energy on La and 34% on O, and moves the atoms mostly along b. O moves furthest. So the crystal would distort at 0 K, unless zero-point motion prevents it. Heat can make such a structure stable, which harmonic phonons can't show."]}, "run_times": {"this_property": ["Our DFT code, r²SCAN+U single point, 273 runs (spin-polarised): from 95 s (70 atoms, 60 k-points) to 23 min (140 atoms, 30 k-points) on 16 vCPUs, summing to 36 h.", "Our DFT code, PBEsol+U single point, 3 runs (70 atoms, spin-polarised): from 23 s (12 k-points) to 52 s (60 k-points) on 16 vCPUs, summing to 1.7 min.", "Our DFT code, PBEsol+U search for the lowest filling of the orbitals (70 atoms, 4 k-points, spin-polarised, light settings): 3.1 min on 4 vCPUs (AMD EPYC).", "Our DFT code, PBEsol+U relaxation (70 atoms, 12 k-points, spin-polarised, 9 steps): 69 s on 16 vCPUs (AMD EPYC).", "Our DFT code, PBEsol+U single point with band energies, 2 runs (70 atoms, 60 k-points, spin-polarised): 1.8 min (bands at 32 k-points) and 2.3 min (bands at 49 k-points) on 16 vCPUs.", "Our DFT code, PBEsol+U DFPT permittivity and Born charges with their ground state (70 atoms, 32 k-points, further k-points of its own for the field's response, spin-polarised): 6.4 min on 16 vCPUs (AMD EPYC).", "phonopy, phonon spectrum and thermal properties from given force constants (35 atoms): 53 s on 4 vCPUs (Intel Xeon).", "phonopy, phonon density of states from given force constants (35 atoms): 16 s on 4 vCPUs (Intel Xeon).", "Together these used 586 vCPU-hours."]}}